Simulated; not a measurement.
{"formula": "C8H6CrO3", "space_group": "P2_1/c", "property": "spin–orbit splittings at the band edges", "method": {"name": "r²SCAN with spin–orbit coupling", "program": "dft", "known_error": "In our tests on 11 semiconductors with no atom heavier than tellurium, r²SCAN's split-off energies were typically 5% under the measured ones (in Carrier and Wei, arXiv:cond-mat/0403409), while its gaps are usually too narrow, and its spin splittings have had only one test against measurement (Sakano et al., arXiv:1205.3005)."}, "notes": ["The bands, and so the gap, were made self-consistent with spin–orbit coupling, with no atom moved.", "The crystal has an inversion, which with time reversal keeps every level twofold, so no band's spins are split.", "Coordinates of k are in the reciprocal axes of the conventional cell.", "The remaining notes are on the crystal's structure and ground state.", "In a crystal of molecules, the gap in r²SCAN+rVV10 was typically 35 to 45% narrower than by G₀W₀ in our tests."], "structure": {"cell": {"a": 10.647, "b": 6.978, "c": 11.896, "beta": 121.21}, "sites": [["Cr", "4e", 0.229, 0.0114, 0.199], ["H", "4e", 0.0678, 0.0287, 0.0754], ["H", "4e", 0.1606, 0.6055, 0.1819], ["H", "4e", 0.1803, 0.7434, 0.4842], ["H", "4e", 0.3898, 0.7341, 0.4097], ["H", "4e", 0.4203, 0.5176, 0.5897], ["H", "4e", 0.45, 0.0325, 0.6484], ["C", "4e", 0.0813, 0.5182, 0.7321], ["C", "4e", 0.1824, 0.2135, 0.0873], ["C", "4e", 0.2456, 0.7008, 0.1922], ["C", "4e", 0.2564, 0.7193, 0.5877], ["C", "4e", 0.2982, 0.1957, 0.3261], ["C", "4e", 0.3664, 0.7306, 0.8125], ["C", "4e", 0.3834, 0.6011, 0.6433], ["C", "4e", 0.4513, 0.608, 0.7819], ["O", "4e", 0.0163, 0.0435, 0.7528], ["O", "4e", 0.1465, 0.1633, 0.5118], ["O", "4e", 0.3419, 0.1849, 0.9048]], "relaxed_in": "r²SCAN+rVV10", "starting_structure": "a measured one from the Crystallography Open Database"}, "values": {"r²SCAN_gap_without_the_coupling_eV": 3.65, "r²SCAN_gap_with_the_coupling_eV": 3.65, "valence_top_at": "near k = (0.08, 0, −0.33)", "conduction_bottom_at": "zone-boundary point k = (0.5, 0, 0)", "valence_spin_splitting_meV": 0, "valence_spin_splitting_coefficient_α_eV_Å": 0, "conduction_spin_splitting_meV": 0, "conduction_spin_splitting_coefficient_α_eV_Å": 0}, "ground_state": {"method": "r²SCAN+rVV10", "program": "dft", "energy_above_hull_meV_per_atom": 389, "magnetic_order": "none"}, "notes_on_the_results": {"notes": ["Without the coupling, neither edge is a threefold level that lies clear of the other bands, so no split-off energy is given.", "The remaining notes are on the crystal's structure and ground state.", "Its volume ends 8% smaller than in the measured structure from which it began. The calculation leaves out thermal and zero-point expansion."]}, "run_times": {"this_property": ["r²SCAN single point, 2 runs (72 atoms): 13 s (18 k-points) and 25 s (60 k-points) on 16 vCPUs (Intel Xeon).", "r²SCAN single point with band energies, 3 runs (72 atoms, 18 k-points): from 23 s (bands at 22 k-points) to 31 s (bands at 60 k-points) on 16 vCPUs (Intel Xeon), summing to 82 s.", "r²SCAN+SOC single point with band energies (72 atoms, 18 k-points, with a search for the band edges over many further k-points): 66 s on 16 vCPUs (Intel Xeon).", "Together these used 50 vCPU-minutes."]}}